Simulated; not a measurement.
{"formula": "NbO2", "space_group": "I4_1/a", "property": "relaxed structure and ground state", "method": {"name": "PBE", "program": "dft", "in_general": "The crystal is relaxed with density functional theory in a plane-wave PAW code, using PBE, a GGA functional, with spin. DFT starts from a learned potential's guess (PET-MAD or PET-OMat) where that lies near the starting structure, and from the starting structure too where the guess goes far. A few collinear magnetic orders are tried wherever a moment survives, and the relaxation keeps the starting symmetry unless such an order lowers it. All this is at 0 K, for perfectly ordered crystals, without zero-point energy, spin–orbit coupling, a Hubbard U or long-range dispersion forces."}, "structure": {"origin_choice": 2, "cell": {"a": 13.785, "c": 6.044}, "sites": [["Nb", "16f", 0.1136, 0.124, 0.4741], ["Nb", "16f", 0.125, 0.3839, 0.2199], ["O", "16f", 0.0133, 0.374, -0.0137], ["O", "16f", 0.0262, 0.376, 0.5047], ["O", "16f", 0.1249, 0.0231, 0.7482], ["O", "16f", 0.1253, 0.0134, 0.2578]], "relaxed_in": "PBE", "starting_structure": "a measured one from the Crystallography Open Database", "before_relaxation": {"space_group": "I4_1/a", "origin_choice": 2, "cell": {"a": 13.7, "c": 5.987}, "sites": [["Nb", "16f", 0.118, 0.125, 0.483], ["Nb", "16f", 0.125, 0.383, 0.234], ["O", "16f", 0.014, 0.37, 0.001], ["O", "16f", 0.029, 0.375, 0.501], ["O", "16f", 0.124, 0.03, 0.743], ["O", "16f", 0.132, 0.016, 0.253]]}}, "values": {"volume_Å3_per_atom": 11.96, "density_g_per_cm3": 5.78, "formation_energy_eV_per_atom": -2.532, "band_gap_eV": 0.45, "least_direct_gap_eV": 0.59, "magnetic_order": "none"}, "measured": ["Measured at an unlisted temperature: a = 13.700 Å and c = 5.987 Å (Arkiv foer Kemi 19, 435, 1962; COD 1538349). The relaxed volume is 2.2% larger. In the measured cell, the relaxed fractional coordinates put every atom within 0.11 Å of its measured place."], "notes_on_the_results": {"notes": ["Relaxed NbO₂: space group I4_1/a, 48 atoms in the primitive cell, 11.96 Å³ per atom, 5.78 g/cm³", "Neighbours: Nb1 has 6 O at 1.94 to 2.17 Å and 1 Nb at 2.70 Å [NbO₆ octahedron, uneven bonds, angles 80 to 100°]. Nb2 has 6 O at 1.93 to 2.21 Å and 1 Nb at 2.70 Å [NbO₆ octahedron, uneven bonds, angles 78 to 98°]. O1 has 3 Nb (1 at 2.01, 1 at 2.05 and 1 at 2.09 Å). O2 has 3 Nb (1 at 1.94, 1 at 2.15 and 1 at 2.20 Å). O3 has 3 Nb (1 at 1.93, 1 at 2.17 and 1 at 2.21 Å). O4 has 3 Nb (1 at 2.01, 1 at 2.07 and 1 at 2.08 Å).", "Formation energy: −2.532 eV per atom, from bcc Nb (space group Im-3m) and O₂ molecules.", "Magnetism: no moments. No lower state came from starting with parallel or opposed spins.", "Band gap (PBE): 0.45 eV, indirect, from a point near k = (0, 0, 0.5) to Γ. The least direct gap is 0.59 eV, at a point near k = (0, 0, 0.11). Here k is in the reciprocal axes of the conventional cell."]}, "run_times": {"this_calculation": ["The learned potential PET-MAD, first guess at the structure, which DFT may not use (48 atoms): 16 s on 4 vCPUs (Intel Xeon).", "PBE single point, 2 runs (48 atoms, 24 k-points): 9 s (light settings) and 45 s (spin-polarised) on 4 vCPUs (AMD EPYC).", "PBE single point, 3 runs (48 atoms): from 7 s (81 k-points) to 24 s (24 k-points, spin-polarised, light settings) on 16 vCPUs (AMD EPYC), summing to 40 s.", "PBE relaxation (48 atoms, 45 k-points, 8 steps): 39 s on 16 vCPUs (AMD EPYC).", "PBE single point with band energies, 2 runs (48 atoms, 45 k-points): 19 s (bands at 35 k-points) and 45 s (bands at 23 k-points) on 16 vCPUs.", "Together these used 43 vCPU-minutes."]}}